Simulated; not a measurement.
{"formula": "CsAgF3", "space_group": "I4/mmm", "property": "band gap", "method": {"name": "HSE06, without phonons or spin–orbit coupling", "program": "dft", "known_error": "We have no test on such magnets, and in our tests on 44 magnetic insulators of 3d metals HSE06 missed the measured gap by 0.7 eV on average."}, "notes": ["Whether the gap is direct is judged in the zone of the magnetic cell, which is twice as large as the crystal's primitive cell and folds its bands.", "The remaining notes are on the crystal's structure and ground state.", "Without a U, r²SCAN can turn an insulating oxide or halide with moments into a metal.", "r²SCAN can give a metal moments that are too large, or that the real one lacks, and can choose the wrong order."], "structure": {"cell": {"a": 6.232, "c": 9.07}, "sites": [["Cs", "4d", 0, 0.5, 0.25], ["Ag", "2a", 0, 0, 0], ["Ag", "2b", 0, 0, 0.5], ["F", "4e", 0, 0, 0.2296], ["F", "8h", 0.2606, 0.2606, 0]], "relaxed_in": "r²SCAN", "starting_structure": "a calculated one from the Open Quantum Materials Database"}, "values": {"band_gap_eV": 1.31, "gap_type": "direct", "least_direct_gap_eV": 1.31, "sizes_of_the_largest_moments_within_atomic_spheres_μB": {"Ag": 0.59, "F": 0.11}}, "ground_state": {"method": "r²SCAN", "program": "dft", "energy_above_hull_meV_per_atom": 0, "band_gap_eV": 0.0, "magnetic_order": "antiferromagnetic"}, "notes_on_the_results": {"notes": ["The structure was relaxed as a metal's, since r²SCAN leaves it no gap."]}, "run_times": {"this_property": ["HSE06 single point with band energies, 2 runs (20 atoms, 75 k-points, spin-polarised): 94 s (bands at 8 k-points) and 1.8 min (bands at 5 k-points) on 16 vCPUs (Intel Xeon)."]}}